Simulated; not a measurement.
{"material": "AuSn₂ with Pt on 2 of 8 Au sites and Bi on 3 of 16 Sn sites", "family": "alloyed compounds of solder joints and wire bonds", "design": {"compound": "AuSn2", "pad_additive": "Pt", "pad_percent": 20, "solder_additive": "Bi", "solder_percent": 20}, "formula": "Au6Pt2Sn13Bi3", "started_from": "a measured structure of the plain compound (Zeitschrift für Naturforschung B 61, 108, 2006; Crystallography Open Database 7209398)", "space_group_of_that_start": "Pbca", "method": "r²SCAN, at 0 K, with the cell and atoms relaxed and without spin–orbit coupling", "check_against_measurements": {"summary": "For plain compounds the change of volume passed its check against diffraction, where differences between two missed by 1.6 percentage points (root mean square, 106 crystals), or 2.1 for those of Fe and Co (19). So did an additive's effect on it in alloys without Fe or Co, missing by 0.8 in 10 series. The heat was compared with calorimetry on 52 crystals, and on 11 additions, whose effects it missed by 3.7 kJ for each mole of atoms, against a bar of 2.5, and the energy above rivals is unchecked.", "properties": {"change of volume": {"bar": "missed, with an error in an additive's effect of 1.01 percentage points in alloys with Fe or Co, the only ones that missed, against a bar of 1 and 1.7 for predicting no change", "least_change_taken_as_resolved": "2.2 percentage points"}, "heat of reaction": {"bar": "missed, with an error in a change of 11 kJ for each mole of atoms, against a bar of 8 and 27 for predicting no change", "least_change_taken_as_resolved": "11.1 kJ/mol of atoms"}}}, "warnings": "The compound is in the lowest of the ordered structures that were tried, which isn't always the one that is known, and it may form only when hot or under pressure. Most measured compounds of Cu, Ni, Fe and Co give out more heat than is calculated, so a positive heat needn't mean that one doesn't form. The rivals are the elements and a list of binary compounds, calculated in the same way, with no solid solutions or ternary compounds. Phonons aren't tested.", "volume_change_on_forming_from_the_solid_elements_percent": -0.05, "heat_of_formation_kJ_per_mole_of_atoms": -20.78, "energy_above_its_rivals_kJ_per_mole_of_atoms": 2.67, "rivals_lowest_mixture_by_shares_of_the_atoms": {"Bi": 0.125, "AuSn": 0.25, "AuSn2": 0.375, "PtSn2": 0.25}, "largest_move_of_an_atom_on_relaxing_angstrom": 0.49, "largest_strain_of_the_cells_shape_percent": 8.2, "passes_the_test_of_stability": true, "test_of_stability": "On relaxing, no atom moves by over 0.6 Å and the cell's shape strains by at most 12%. The crystal also lies at most 5 kJ for each mole of atoms above its rivals, or, if the compound without additives already lies above its own rivals, at most 5 kJ more than that.", "volume_cubic_angstrom_per_atom": 25.183, "density_g_per_cm3": 10.281, "structure_before_relaxing": {"cell_angstrom": [[7.0314, 0.0, 0.0], [0.0, 7.1465, 0.0], [0.0, 0.0, 12.0006]], "symbols": ["Au", "Au", "Au", "Au", "Au", "Au", "Pt", "Pt", "Sn", "Sn", "Sn", "Sn", "Sn", "Sn", "Bi", "Sn", "Sn", "Sn", "Sn", "Bi", "Sn", "Sn", "Bi", "Sn"], "fractional_positions": [[0.0118, 0.1081, 0.1165], [0.9882, 0.8919, 0.8835], [0.4882, 0.8919, 0.6165], [0.5118, 0.1081, 0.3835], [0.5118, 0.3919, 0.8835], [0.4882, 0.6081, 0.1165], [0.9882, 0.6081, 0.3835], [0.0118, 0.3919, 0.6165], [0.1291, 0.0278, 0.6723], [0.8709, 0.9722, 0.3277], [0.3709, 0.9722, 0.1723], [0.6291, 0.0278, 0.8277], [0.6291, 0.4722, 0.3277], [0.3709, 0.5278, 0.6723], [0.8709, 0.5278, 0.8277], [0.1291, 0.4722, 0.1723], [0.1474, 0.2488, 0.4106], [0.8526, 0.7512, 0.5894], [0.3526, 0.7512, 0.9106], [0.6474, 0.2488, 0.0894], [0.6474, 0.2512, 0.5894], [0.3526, 0.7488, 0.4106], [0.8526, 0.7488, 0.0894], [0.1474, 0.2512, 0.9106]]}, "structure_after_relaxing": {"cell_angstrom": [[6.8163, 0.0261, -0.014], [0.0282, 6.9394, 0.3115], [-0.0184, 0.5056, 12.8005]], "symbols": ["Au", "Au", "Au", "Au", "Au", "Au", "Pt", "Pt", "Sn", "Sn", "Sn", "Sn", "Sn", "Sn", "Bi", "Sn", "Sn", "Sn", "Sn", "Bi", "Sn", "Sn", "Bi", "Sn"], "fractional_positions": [[0.02054, 0.15383, 0.13746], [0.99667, 0.86244, 0.86172], [0.48648, 0.87041, 0.61644], [0.51593, 0.12748, 0.38417], [0.49829, 0.35061, 0.86248], [0.47578, 0.65106, 0.13509], [0.99323, 0.62135, 0.38797], [0.00872, 0.37603, 0.60857], [0.11451, 0.00843, 0.66638], [0.88755, 0.99129, 0.33192], [0.38284, 1.01168, 0.19175], [0.6154, -0.01579, 0.81174], [0.63373, 0.50787, 0.33268], [0.36499, 0.49129, 0.66543], [0.8877, 0.47781, 0.80792], [0.11224, 0.52017, 0.19733], [0.14432, 0.26351, 0.42795], [0.85787, 0.73506, 0.57006], [0.35662, 0.70451, 0.92479], [0.6426, 0.29773, 0.07445], [0.65152, 0.23621, 0.57648], [0.34926, 0.7606, 0.42412], [0.85292, 0.80006, 0.07082], [0.15028, 0.19636, 0.93231]]}, "additives_sites": "One ordered arrangement, the lowest that the learned potential PET-MAD found on relaxing candidates. It also gave the starting volume.", "run_times": ["search of arrangements with the learned potential PET-MAD (24 atoms): 110 s on 16 vCPUs (Intel Xeon).", "r²SCAN relaxation of the cell (24 atoms): 1,967 s on 16 vCPUs (Intel Xeon).", "r²SCAN relaxation of the cell (24 atoms): 1,508 s on 60 vCPUs (Intel Xeon).", "r²SCAN bands in the DFT code (24 atoms): 164 s on 60 vCPUs (Intel Xeon)."]}